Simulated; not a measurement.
{"formula": "Y3Ag4MnS8", "space_group": "C2/m", "property": "lattice thermal conductivity", "of": {"temperature_K": 600}, "method": {"name": "the phonons' Boltzmann equation by relaxation times, with three-phonon and isotope scattering but none by spins, and wave-like tunnelling between branches, on forces from r²SCAN", "program": "The DFT code and phono3py 4.13, with our own scripts for the force constants", "known_error": "In our tests near 300 K, some in PBEsol, crystals that were too anharmonic for this method or had imaginary modes came out at 0.3 to 4 times the measured value."}, "notes": ["The crystal is taken as perfectly ordered, and any mixing of its elements on one kind of site, as in a solid solution, would usually lower the conductivity, and greatly if their masses differ widely.", "The forces are those of the ferromagnetic state that was calculated, at 0 K. Heat that the spins carry is left out, and so is their scattering of phonons. That scattering would lower the lattice's part, above all where the spins are disordered. In our test at 300 K, MnF₂, MnO and MnTe, and NiO and Fe₂O₃ with a U, came out at 0.7 to 1.4 times their measured conductivities, but Cr₂O₃ at 3.4 times.", "An element's sites are numbered in the order in which the structure lists them.", "The remaining notes are on the crystal's structure and ground state.", "r²SCAN can choose the wrong magnetic order, or give one to a crystal that really has none."], "caution": "Some of these results are doubtful; see the notes after them.", "structure": {"cell": {"a": 13.088, "b": 7.788, "c": 7.978, "beta": 124.53}, "sites": [["Ag", "2a", 0, 0, 0], ["Ag", "2b", 0, 0.5, 0], ["Ag", "4f", 0.25, 0.25, 0.5], ["Y", "2c", 0, 0, 0.5], ["Y", "4e", 0.25, 0.25, 0], ["Mn", "2d", 0, 0.5, 0.5], ["S", "4i", 0.2269, 0, 0.2166], ["S", "4i", 0.2509, 0, 0.763], ["S", "8j", 0.0028, 0.2804, 0.2898]], "relaxed_in": "r²SCAN", "starting_structure": "a calculated one from the Alexandria database"}, "values": {"conductivity_W_per_m_K": null}, "ground_state": {"method": "r²SCAN", "program": "dft", "energy_above_hull_meV_per_atom": 55, "magnetic_order": "ferromagnetic"}, "notes_on_the_results": {"notes": ["The conductivity isn't settled, since the fitted force constants give imaginary phonons, among them one of 33i cm⁻¹ at Γ, with 42% of its kinetic energy on Ag (23% on Ag3 and 18% on Ag1), 40% on Mn and 13% on S (11% on S1), so the crystal may be unstable at 0 K in this method, though the error from the fit or the k-points can be as large in a soft mode.", "With the imaginary modes simply left out, phono3py gives 0.48 W/(m K) at 600 K, as a mean over directions, with principal values from 0.31 to 0.57. That is by relaxation times and tunnelling, and without four-phonon scattering. It may be far off, and counts as no value. In our test in DFT, five real crystals with modes of up to 110i cm⁻¹ came out at 0.3 to 1.9 times their measured conductivities.", "Its harmonic spectrum, by frozen waves, leaves it unsettled whether any mode is imaginary. The lowest came out at 33i cm⁻¹ at Γ.", "The remaining notes are on the crystal's structure and ground state.", "The gap depends on the magnetic order: on the k-points of the final runs in r²SCAN, an order with opposed spins at +7.3 meV per Mn has a gap about 0.4 eV wider than the given order's.", "Calculated moments can open a gap as narrow as this crystal's in one that is really a metal, as r²SCAN's do in TaSe₂, though a real gap may also be wider."]}, "run_times": {"this_property": ["Drawing of randomly displaced supercells: 1 s on 4 vCPUs (AMD EPYC).", "r²SCAN single point, 90 runs (spin-polarised): from 24 s (48 atoms, 18 k-points) to 3.9 min (80 atoms, 16 k-points) on 16 vCPUs, summing to 2.5 h.", "phono3py, harmonic phonons, after a fit of force constants to given forces (16 atoms, 490 q-points): 1.9 min on 16 vCPUs (AMD EPYC).", "phono3py, phonon Boltzmann transport by relaxation times with three-phonon scattering, after a fit of force constants to given forces (16 atoms, 490 q-points): 3.5 min on 16 vCPUs (Intel Xeon).", "Together these used 41 vCPU-hours."]}}